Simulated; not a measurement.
{"step": "Ti(C2H5)F3* → TiF3* + C2H5*", "face": "γ-TiAl(110)", "about": "Part of a network of reactions for the thermal atomic layer deposition of TiAl on itself. The slab was cut from the crystal at rev-vdW-DF2's lattice (a = 2.808, c = 4.064 Å), and is 8.4 Å thick, with its lowest 57% of atoms held and Al outermost. Its indices are those of the usual four-atom cell, whose a is √2 times that one. In rev-vdW-DF2 it had the lowest surface energy, by only 1 to 3%, of 8 endings of 5 low-index faces that aren't polar, each in its smallest cell, at chemical potentials midway between those of the film's equilibria with its two neighbouring solids. In rev-vdW-DF2's tests of this slab with Cl, CO and an adatom, a finer k-mesh than the energies' moved an energy of adsorption by up to 0.02 eV (1.3%), a wider cell (where the site was the same) by 0.02 eV (1.4%), and more held layers by 0.09 eV (6.0%), where the percentages are of those energies' mean size. The film is taken to be this form of the crystal, though it may grow in another, or be amorphous. The clean slab has no moment in rev-vdW-DF2, but r²SCAN+rVV10 has a magnetic state that is 5 meV an atom lower, which isn't used.", "method": "Plane-wave PAW DFT in our DFT code. rev-vdW-DF2 made the structures and vibrations, from starts that learned potentials proposed, and r²SCAN+rVV10, optB88-vdW and RPBE are single points on those structures. optB88-vdW is close kin to rev-vdW-DF2, so their agreement shows little, and RPBE has no dispersion, so it binds large fragments too weakly. A star marks what is adsorbed. Each fragment is alone in its cell on a clean face, where a film that grows is crowded and rough. Energies are electronic, with no zero-point energy unless they say so. The slab is Al48Ti36, with its lowest 48 atoms held, in a cell of 1.37 nm² by 25 Å, with a dipole correction. Its k-mesh is 2×2 shifted for structures and 3×3 for energies, which are extrapolated from a Gaussian smearing of 0.2 eV. Each energy had a search for lower electronic states. rev-vdW-DF2's also tested for a magnet, and the other methods have spin only where it found one. Wavenumbers are with the slab held still, so by the reduced mass the stretch of a bond to one of its atoms is too low, by up to about half where that atom is much the lighter. Reactants and products are each at their lowest found, and apart, from runs that aren't among those timed here. Atoms count as bonded within 1.22 times the sum of their covalent radii plus 0.1 Å, and hollows of different stacking aren't told apart.", "search": "The learned potential PET-MAD began 18 scans and 40 guesses with the bonds half made, and refined the lowest, which it also tried at 24 other places. Another learned potential climbed from 32 copies of the lowest tops. DFT tried 2 of the lowest paths, and a lower one may exist. Moves between sites and conformers are taken to be faster than the step. One calculator jumped between all these structures, which is the likely cause of any warning on its trajectory's energy.", "known_errors": ["Against 15 barriers of small molecules on Ru, Rh, Ir and NiAl, derived from measurements (three are those of functionals that match molecular beams, one of them RPBE), the mean absolute error was 0.41 eV (46% of the mean size) in rev-vdW-DF2, 0.50 (55%) in r²SCAN+rVV10, 0.35 (39%) in optB88-vdW and 0.16 (18%) in RPBE. On average rev-vdW-DF2 put the 7 from the gas 0.56 eV (77%) too low, the 5 splittings on the surface 0.29 eV (31%) too low and the 3 recombinations 0.28 eV (22%) too high. In rev-vdW-DF2, 29 differences between them of over 0.2 eV (0.87 on average) were 58% off, and 86% had the right sign. So rev-vdW-DF2 missed our pass mark (0.2 eV and 25%, with differences under 50% off and 85% right in sign). RPBE met it. Trends between faces are barely tested. No measured case had a halogen, a precursor or a large ligand, or was on Mo or a silicide.", "In all 26 whole reactions that were checked against tabulated enthalpies (of metal halides, carbonyls and RuO₄), all four methods put the way from the gaseous precursor to the film too far uphill, by a mean 1.6 to 1.9 eV a molecule (47% to 57% of the mean size). Their spread doesn't show this error, and how it's shared among the steps is unknown.", "A random 162 steps were searched again on PET-MAD alone, about three times as hard and from another seed. In rev-vdW-DF2 its top was over 0.1 eV lower (about 14% of a typical barrier) in 24, and that much higher in 11. Only 10 of the lower ones were converged saddles that lead to the products, and those were at most 0.5 eV lower.", "As a test of the program alone, VASP made r²SCAN+rVV10 single points on the same structures for 1099 steps of smaller fragments without spin. Its barriers differed from our DFT code's by a mean 0.004 eV (0.6% of their mean size), and by at most 0.03."], "outcome": "The top is a saddle that was converged on DFT's forces, with a negative curvature along its mode. DFT relaxations from its two sides gave the structures before and after it. Those could stop at 0.05 eV/Å, so either may be a shelf and no true minimum.", "top_above_the_reactants_eV": {"rev-vdW-DF2": 0.99, "r²SCAN+rVV10": 1.16, "optB88-vdW": 1.02, "RPBE": 0.97, "range": "0.19 eV, 18% of their mean size (0.17 eV without RPBE)"}, "reaction_energy_eV": {"rev-vdW-DF2": 0.66, "r²SCAN+rVV10": 0.86, "optB88-vdW": 0.63, "RPBE": 0.42, "range": "0.44 eV, 68% of their mean size (0.23 eV without RPBE)", "signs": "agree"}, "rates": {"about": "By transition-state theory, at kT/h over the highest in free energy of the top and the two sides, with no tunnelling, diffusion or count of equivalent paths. Where two fragments meet, a constant is per site, and is to be multiplied by both coverages. The adsorbate's atoms vibrate harmonically on a rigid slab, with imaginary modes and those under 50 cm⁻¹ raised to that, which understates the entropy of what is loosely bound.", "°C": [200, 300, 400], "forward": {"rev-vdW-DF2_zero_point_change_to_the_top_eV": -0.08, "rev-vdW-DF2_prefactor_over_the_top_at_300_°C_per_s": "3.4e+13", "log10_rate_constant_per_s": {"rev-vdW-DF2": [3.7, 5.5, 6.8], "r²SCAN+rVV10": [1.9, 4.0, 5.5], "optB88-vdW": [3.4, 5.2, 6.5], "RPBE": [3.9, 5.6, 6.9], "range": [2.0, 1.6, 1.4], "range_without_RPBE": [1.8, 1.5, 1.3]}}, "backward": {"rev-vdW-DF2_zero_point_change_to_the_top_eV": -0.04, "rev-vdW-DF2_prefactor_over_the_top_at_300_°C_per_s": "2.2e+12", "log10_rate_constant_per_s": {"rev-vdW-DF2": [9.2, 9.8, 10.2], "r²SCAN+rVV10": [9.6, 10.2, 10.5], "optB88-vdW": [8.6, 9.3, 9.8], "RPBE": [6.9, 7.9, 8.6], "range": [2.7, 2.3, 1.9], "range_without_RPBE": [1.0, 0.9, 0.7]}}}, "in_rev-vdW-DF2": {"apart": {"Ti(C2H5)F3*": "Ti to 4 Al and 1 Ti; C to 1 Al; F to 1 Al (×3)", "TiF3*": "Ti to 4 Al and 1 Ti; F to 1 Al (×3)", "C2H5*": "C to 1 Al"}, "along_the_path": {"before": {"eV_against_the_top_on_the_structures_mesh": -0.96, "parting_Ti1–C2_Å": 2.31, "bonded": "Ti to 4 Al and 1 Ti; C to 1 Al; F to 1 Al (×3)"}, "top": {"eV_against_the_top_on_the_structures_mesh": 0.0, "parting_Ti1–C2_Å": 3.7, "bonded": "Ti to 4 Al and 1 Ti; C to 2 Al; F to 1 Al (×3)"}, "after": {"eV_against_the_top_on_the_structures_mesh": -0.37, "parting_Ti1–C2_Å": 4.88, "bonded": "Ti to 4 Al and 1 Ti; C to 1 Al; F to 1 Al (×3)"}}, "at_the_top": {"bonds_to_the_slab_Å": {"Ti1–Ti(s)": [2.58], "Ti1–Al(s)": [2.75, 2.81, 2.84, 3.07], "C2–Al(s)": [2.24, 2.29], "F9–Al(s)": [1.88], "F10–Al(s)": [1.91], "F11–Al(s)": [1.92]}, "own_bonds_Å": {"C2–C5": 1.53, "Ti1–F9": 1.98, "Ti1–F10": 1.98, "Ti1–F11": 1.98}, "bader_charge_e": -2.27, "bader_charges_e": {"Ti1": 1.1, "C2": -0.79, "C5": 0.03, "F9": -0.84, "F10": -0.85, "F11": -0.86}, "work_function_eV": {"clean": 4.29, "with_it": 4.15}, "d_band_centre_of_the_bonded_atoms_when_clean_eV": 1.13, "largest_move_of_a_slab_atom_Å": 0.19, "wavenumbers_cm-1": "87i 86 105 116 129 132 141 156 187 206 208 267 271 300 309 322 429 434 485 837 918 980 1128 1175 1327 1360 1432 1433 2783 2838 2923 2984 2991", "structure_Å": "Ti1 0.00 0.00 1.35; C2 2.18 -2.95 1.80; H3 1.50 -2.12 2.10; H4 1.52 -3.81 2.08; C5 3.45 -2.93 2.65; H6 4.09 -3.80 2.41; H7 3.22 -2.96 3.72; H8 4.05 -2.03 2.45; F9 -1.42 1.27 1.88; F10 -1.27 -1.41 1.88; F11 1.62 0.97 1.93; Ti(s) 0.07 -0.12 -1.22; Al(s) -2.02 1.37 0.10; Al(s) 2.25 1.23 0.14; Al(s) 2.23 -1.58 -0.04; Al(s) -1.97 -1.57 0.11; Al(s) 2.18 -4.27 -0.01"}}, "doubts": ["Some of these results are doubtful; see the notes after them."], "notes_on_the_results": {"doubts": ["TiF3* has a moment, but r²SCAN+rVV10 would make the whole slab a magnet. So that method ran without spin, and its energy includes rev-vdW-DF2's change with spin, of -0.01 eV.", "TiF3* has a moment in RPBE that differs from rev-vdW-DF2's by over 2 μB, so that energy may include the slab's own magnetism."]}, "run_times": ["a search for a fragment's poses with the learned potential PET-MAD (95 atoms): 689 s on 16 vCPUs (AMD EPYC).", "a search for a step's saddles with the learned potential PET-MAD (95 atoms): 1,697 s on 16 vCPUs (AMD EPYC).", "rev-vdW-DF2 search for a saddle and its ends in our DFT code, with the learned potential PET-MAD choosing the steps (95 atoms): 1,639 s on 16 vCPUs (AMD EPYC).", "rev-vdW-DF2 relaxation of a slab in our DFT code (84 atoms): 24 s on 16 vCPUs (AMD EPYC).", "rev-vdW-DF2 single point on a slab in our DFT code, with a search for lower electronic states, 3 runs (84 to 95 atoms): 22 to 1,071 s each on 16 vCPUs (AMD EPYC, Intel Xeon).", "r²SCAN+rVV10 single point on a slab in our DFT code, with a search for lower electronic states, 2 runs (84 to 95 atoms): 85 to 386 s each on 16 vCPUs (AMD EPYC, Intel Xeon).", "optB88-vdW single point on a slab in our DFT code, with a search for lower electronic states, 2 runs (84 to 95 atoms): 35 to 93 s each on 16 vCPUs (AMD EPYC, Intel Xeon).", "RPBE single point on a slab in our DFT code, with a search for lower electronic states, 2 runs (84 to 95 atoms): 26 to 143 s each on 16 vCPUs (AMD EPYC, Intel Xeon).", "searches for saddles and their ends with a learned potential, and not DFT (95 atoms): 58 s on one shared H100.", "rev-vdW-DF2 force constants of an adsorbate by finite differences in our DFT code, 2 runs (95 atoms): 1,286 to 2,034 s each on 16 vCPUs (Intel Xeon)."]}